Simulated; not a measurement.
{"series": "Oxygen vacancies in amorphous InGaZnO₄", "what_changes": "its density, by the room that its melt was given", "about": "These values are gathered from the members' own records, and the series may have further members that aren't given here. A pair of members is compared in the methods that have both. The methods disagree on it if two put it in opposite orders, each by more than any stated margin, and it's otherwise too close to tell if one is within that margin. Signs are counted likewise. A percentage is null where the mean size is within the margin. Agreement between methods doesn't show that they're right.", "quantities": [{"quantity": "the share of sites that aren't at charge +2 with the Fermi level at the conduction edge, before any hop, in %", "methods_and_checks": ["Plane-wave PAW DFT, in periodic amorphous cells of about 72 metal atoms that a learned potential quenched and r²SCAN relaxed. r²SCAN found the structures, and the hybrids are single points there. DD-PBE0 has 1/ε∞ of exact exchange, and HISS is a double range-separated hybrid. \"HSE06, relaxed\" is no single point, but has each structure converged again in HSE06. At each charge DFT relaxed starting structures about the site, and for a full shell that stayed there a learned potential proposed more. The lowest form at the site was taken, which needn't be the lowest in the cell. Where hops were searched, it then settled, step by step, into any lower minimum that it reaches with its electrons kept, either over less than 0.2 eV or, if that minimum is no hop away, by a way no higher than its lowest hop. Values are for the settled form unless they say otherwise. A vacancy lies at that O site of the perfect film which is left over when all O are matched to those by the least movement, so it can move while trapped electrons stay on some of the same metals. An ionised one often settles at another site, and its main level then includes that move. Annealing, which wasn't done, would let an ionised one find lower sites and the glass close up further about it, and so raise its levels. A formation energy has the Fermi level at the conduction edge, counts O from ½O₂ and H from ½H₂ at rest, and has Kumagai and Oba's correction for a charge's images. A level (q/q′) is the Fermi level at which those charges tie. Levels are counted from the same method's conduction edge in the perfect cell, with its atoms at rest, so a negative one is in the gap and a positive one in the band. A site that traps nothing in r²SCAN counts as a donor in the hybrids too, in which no search was made. From each method's conduction edge, 29 levels lay on average 0.57 eV higher in r²SCAN than in the RPA with G₀W₀'s edge, and 0.40 higher in HSE06 (19 and 14% of G₀W₀'s gap). DD-PBE0's and HISS's differed from the RPA's by 2 and 5% of it (root mean squares), though their gaps are 17% wider. In a larger sample r²SCAN's offset from the RPA was about 60% greater in Ga₂O₃ than in In-rich films, and HSE06's 35% (from seven and eight levels), so both probably understate a fall in levels with Ga. Shallow forms may ionise in a larger cell, and are commonest in films with little Ga. We found no measured thermodynamic level or formation energy of this defect in an amorphous film, so those and their trends with composition are unchecked. In crystalline ZnO, each method makes the vacancy deep, with no stable +1 charge, as is observed. Its filled level's depth there was 32% (1.0 eV) less than its absorption peak's energy in HSE06, which misses our bar of 0.8 eV, and 9 to 11% less in DD-PBE0 and HISS. With no bar set, 53 neutral vacancies' filled levels in amorphous InGaZnO₄ were compared with the mean optical depths of states in two sorts of transistor, which were put down to vacancies only by comparison with DFT. On average HSE06's were 17 and 31% too shallow, DD-PBE0's 36 and 13% too deep, and HISS's within 15%. HSE06's gap of amorphous InGaZnO₄ is 21% under measured ones, and DD-PBE0's and HISS's are 8 to 9% over."], "members": [{"member": "5.84 g/cm³, cooled at 10 K/ps", "note": "Of 64 sites.", "r²SCAN": 14.0, "HSE06": 34.0, "DD-PBE0": 73.0, "HISS": 59.0}, {"member": "5.53 g/cm³, cooled at 10 K/ps", "note": "Of 32 sites.", "r²SCAN": 34.0, "HSE06": 62.0, "DD-PBE0": 97.0, "HISS": 91.0}, {"member": "5.24 g/cm³, cooled at 10 K/ps", "note": "Of 32 sites.", "r²SCAN": 44.0, "HSE06": 59.0, "DD-PBE0": 94.0, "HISS": 91.0}, {"member": "4.75 g/cm³, cooled at 10 K/ps", "note": "Of 31 sites.", "r²SCAN": 68.0, "HSE06": 77.0, "DD-PBE0": 100.0, "HISS": 90.0}], "agreement": {"margin": 13.0, "all methods": {"on_each_member's_sign": {"agree": 4, "disagree": 0}, "on_each_pair's_order": {"agree": 3, "disagree": 0, "too_close_to_tell": 3}}, "HSE06 against r²SCAN": {"on_each_member's_sign": {"agree": 4, "disagree": 0}, "on_each_pair's_order": {"agree": 5, "disagree": 0, "too_close_to_tell": 1}, "mean_difference": 18.0, "mean_absolute_difference_as_percent_of_the_mean_size": 45.0, "mean_absolute_difference_in_changes_between_members_as_percent_of_their_mean_size": 36.0}, "DD-PBE0 against r²SCAN": {"on_each_member's_sign": {"agree": 4, "disagree": 0}, "on_each_pair's_order": {"agree": 3, "disagree": 0, "too_close_to_tell": 3}, "mean_difference": 51.0, "mean_absolute_difference_as_percent_of_the_mean_size": 127.5, "mean_absolute_difference_in_changes_between_members_as_percent_of_their_mean_size": 59.3}, "HISS against r²SCAN": {"on_each_member's_sign": {"agree": 4, "disagree": 0}, "on_each_pair's_order": {"agree": 3, "disagree": 0, "too_close_to_tell": 3}, "mean_difference": 42.8, "mean_absolute_difference_as_percent_of_the_mean_size": 106.9, "mean_absolute_difference_in_changes_between_members_as_percent_of_their_mean_size": 62.2}}}, {"quantity": "the mean over sites of the level (+2/0) from the conduction edge, in eV", "methods_and_checks": ["Plane-wave PAW DFT, in periodic amorphous cells of about 72 metal atoms that a learned potential quenched and r²SCAN relaxed. r²SCAN found the structures, and the hybrids are single points there. DD-PBE0 has 1/ε∞ of exact exchange, and HISS is a double range-separated hybrid. \"HSE06, relaxed\" is no single point, but has each structure converged again in HSE06. At each charge DFT relaxed starting structures about the site, and for a full shell that stayed there a learned potential proposed more. The lowest form at the site was taken, which needn't be the lowest in the cell. Where hops were searched, it then settled, step by step, into any lower minimum that it reaches with its electrons kept, either over less than 0.2 eV or, if that minimum is no hop away, by a way no higher than its lowest hop. Values are for the settled form unless they say otherwise. A vacancy lies at that O site of the perfect film which is left over when all O are matched to those by the least movement, so it can move while trapped electrons stay on some of the same metals. An ionised one often settles at another site, and its main level then includes that move. Annealing, which wasn't done, would let an ionised one find lower sites and the glass close up further about it, and so raise its levels. A formation energy has the Fermi level at the conduction edge, counts O from ½O₂ and H from ½H₂ at rest, and has Kumagai and Oba's correction for a charge's images. A level (q/q′) is the Fermi level at which those charges tie. Levels are counted from the same method's conduction edge in the perfect cell, with its atoms at rest, so a negative one is in the gap and a positive one in the band. A site that has no such form, as one that traps nothing, has no value. Two sites of a cell that give the same values, as where they lead to one form, count once. The methods share their sites, so they can agree on a difference that is only the sites' scatter, and the margin is only about one standard error of a difference. From each method's conduction edge, 29 levels lay on average 0.57 eV higher in r²SCAN than in the RPA with G₀W₀'s edge, and 0.40 higher in HSE06 (19 and 14% of G₀W₀'s gap). DD-PBE0's and HISS's differed from the RPA's by 2 and 5% of it (root mean squares), though their gaps are 17% wider. In a larger sample r²SCAN's offset from the RPA was about 60% greater in Ga₂O₃ than in In-rich films, and HSE06's 35% (from seven and eight levels), so both probably understate a fall in levels with Ga. Shallow forms may ionise in a larger cell, and are commonest in films with little Ga. We found no measured thermodynamic level or formation energy of this defect in an amorphous film, so those and their trends with composition are unchecked. In crystalline ZnO, each method makes the vacancy deep, with no stable +1 charge, as is observed. Its filled level's depth there was 32% (1.0 eV) less than its absorption peak's energy in HSE06, which misses our bar of 0.8 eV, and 9 to 11% less in DD-PBE0 and HISS. With no bar set, 53 neutral vacancies' filled levels in amorphous InGaZnO₄ were compared with the mean optical depths of states in two sorts of transistor, which were put down to vacancies only by comparison with DFT. On average HSE06's were 17 and 31% too shallow, DD-PBE0's 36 and 13% too deep, and HISS's within 15%. HSE06's gap of amorphous InGaZnO₄ is 21% under measured ones, and DD-PBE0's and HISS's are 8 to 9% over."], "members": [{"member": "5.84 g/cm³, cooled at 10 K/ps", "note": "Over 64 of 64 sites, with a standard error of about 0.04. At 6 of those 64 sites it rests on a form that is shallow in r²SCAN, with a filled level over the conduction edge or within 0.3 eV of it, and half or more of such forms ionised in a larger cell.", "r²SCAN": 0.36, "HSE06": 0.16, "DD-PBE0": -0.23, "HISS": -0.13, "HSE06, relaxed": 0.13}, {"member": "5.53 g/cm³, cooled at 10 K/ps", "note": "Over 32 of 32 sites, with a standard error of about 0.05. At 2 of those 32 sites it rests on a form that is shallow in r²SCAN, with a filled level over the conduction edge or within 0.3 eV of it, and half or more of such forms ionised in a larger cell.", "r²SCAN": 0.14, "HSE06": -0.08, "DD-PBE0": -0.53, "HISS": -0.4, "HSE06, relaxed": -0.12}, {"member": "5.24 g/cm³, cooled at 10 K/ps", "note": "Over 29 of 32 sites, with a standard error of about 0.08.", "r²SCAN": 0.06, "HSE06": -0.16, "DD-PBE0": -0.66, "HISS": -0.46, "HSE06, relaxed": -0.2}, {"member": "4.75 g/cm³, cooled at 10 K/ps", "note": "Over 26 of 31 sites, with a standard error of about 0.10.", "r²SCAN": -0.14, "HSE06": -0.37, "DD-PBE0": -0.97, "HISS": -0.65, "HSE06, relaxed": -0.4}], "agreement": {"margin": 0.14, "all methods": {"on_each_member's_sign": {"agree": 0, "disagree": 1, "too_close_to_tell": 3}, "on_each_pair's_order": {"agree": 5, "disagree": 0, "too_close_to_tell": 1}}, "HSE06 against r²SCAN": {"on_each_member's_sign": {"agree": 1, "disagree": 0, "too_close_to_tell": 3}, "on_each_pair's_order": {"agree": 5, "disagree": 0, "too_close_to_tell": 1}, "mean_difference": -0.217, "mean_absolute_difference_as_percent_of_the_mean_size": 124.3, "mean_absolute_difference_in_changes_between_members_as_percent_of_their_mean_size": 5.7}, "DD-PBE0 against r²SCAN": {"on_each_member's_sign": {"agree": 0, "disagree": 1, "too_close_to_tell": 3}, "on_each_pair's_order": {"agree": 5, "disagree": 0, "too_close_to_tell": 1}, "mean_difference": -0.703, "mean_absolute_difference_as_percent_of_the_mean_size": 401.4, "mean_absolute_difference_in_changes_between_members_as_percent_of_their_mean_size": 48.7}, "HISS against r²SCAN": {"on_each_member's_sign": {"agree": 0, "disagree": 0, "too_close_to_tell": 4}, "on_each_pair's_order": {"agree": 5, "disagree": 0, "too_close_to_tell": 1}, "mean_difference": -0.515, "mean_absolute_difference_as_percent_of_the_mean_size": 294.3, "mean_absolute_difference_in_changes_between_members_as_percent_of_their_mean_size": 10.1}, "HSE06, relaxed against r²SCAN": {"on_each_member's_sign": {"agree": 0, "disagree": 0, "too_close_to_tell": 4}, "on_each_pair's_order": {"agree": 5, "disagree": 0, "too_close_to_tell": 1}, "mean_difference": -0.253, "mean_absolute_difference_as_percent_of_the_mean_size": 144.3, "mean_absolute_difference_in_changes_between_members_as_percent_of_their_mean_size": 5.7}}}, {"quantity": "the mean over sites of the level (+2/0) from the conduction edge once each charge has made the most downhill of its lowest few hops, if any, in eV", "methods_and_checks": ["Plane-wave PAW DFT, in periodic amorphous cells of about 72 metal atoms that a learned potential quenched and r²SCAN relaxed. r²SCAN found the structures, and the hybrids are single points there. DD-PBE0 has 1/ε∞ of exact exchange, and HISS is a double range-separated hybrid. \"HSE06, relaxed\" is no single point, but has each structure converged again in HSE06. At each charge DFT relaxed starting structures about the site, and for a full shell that stayed there a learned potential proposed more. The lowest form at the site was taken, which needn't be the lowest in the cell. Where hops were searched, it then settled, step by step, into any lower minimum that it reaches with its electrons kept, either over less than 0.2 eV or, if that minimum is no hop away, by a way no higher than its lowest hop. Values are for the settled form unless they say otherwise. A vacancy lies at that O site of the perfect film which is left over when all O are matched to those by the least movement, so it can move while trapped electrons stay on some of the same metals. An ionised one often settles at another site, and its main level then includes that move. Annealing, which wasn't done, would let an ionised one find lower sites and the glass close up further about it, and so raise its levels. A formation energy has the Fermi level at the conduction edge, counts O from ½O₂ and H from ½H₂ at rest, and has Kumagai and Oba's correction for a charge's images. A level (q/q′) is the Fermi level at which those charges tie. Levels are counted from the same method's conduction edge in the perfect cell, with its atoms at rest, so a negative one is in the gap and a positive one in the band. A site that has no such form, as one that traps nothing, has no value. Two sites of a cell that give the same values, as where they lead to one form, count once. The methods share their sites, so they can agree on a difference that is only the sites' scatter, and the margin is only about one standard error of a difference. From each method's conduction edge, 29 levels lay on average 0.57 eV higher in r²SCAN than in the RPA with G₀W₀'s edge, and 0.40 higher in HSE06 (19 and 14% of G₀W₀'s gap). DD-PBE0's and HISS's differed from the RPA's by 2 and 5% of it (root mean squares), though their gaps are 17% wider. In a larger sample r²SCAN's offset from the RPA was about 60% greater in Ga₂O₃ than in In-rich films, and HSE06's 35% (from seven and eight levels), so both probably understate a fall in levels with Ga. Shallow forms may ionise in a larger cell, and are commonest in films with little Ga. We found no measured thermodynamic level or formation energy of this defect in an amorphous film, so those and their trends with composition are unchecked. In crystalline ZnO, each method makes the vacancy deep, with no stable +1 charge, as is observed. Its filled level's depth there was 32% (1.0 eV) less than its absorption peak's energy in HSE06, which misses our bar of 0.8 eV, and 9 to 11% less in DD-PBE0 and HISS. With no bar set, 53 neutral vacancies' filled levels in amorphous InGaZnO₄ were compared with the mean optical depths of states in two sorts of transistor, which were put down to vacancies only by comparison with DFT. On average HSE06's were 17 and 31% too shallow, DD-PBE0's 36 and 13% too deep, and HISS's within 15%. HSE06's gap of amorphous InGaZnO₄ is 21% under measured ones, and DD-PBE0's and HISS's are 8 to 9% over."], "members": [{"member": "5.84 g/cm³, cooled at 10 K/ps", "note": "Over 60 of 64 sites, with a standard error of about 0.04. At 4 of those 60 sites it rests on a form that is shallow in r²SCAN, with a filled level over the conduction edge or within 0.3 eV of it, and half or more of such forms ionised in a larger cell.", "r²SCAN": 0.47, "HSE06": 0.27, "DD-PBE0": -0.13, "HISS": -0.04, "HSE06, relaxed": 0.24}, {"member": "5.53 g/cm³, cooled at 10 K/ps", "note": "Over 29 of 32 sites, with a standard error of about 0.05. At 2 of those 29 sites it rests on a form that is shallow in r²SCAN, with a filled level over the conduction edge or within 0.3 eV of it, and half or more of such forms ionised in a larger cell.", "r²SCAN": 0.25, "HSE06": 0.03, "DD-PBE0": -0.42, "HISS": -0.28, "HSE06, relaxed": 0.0}, {"member": "5.24 g/cm³, cooled at 10 K/ps", "note": "Over 28 of 32 sites, with a standard error of about 0.05.", "r²SCAN": 0.15, "HSE06": -0.05, "DD-PBE0": -0.54, "HISS": -0.32, "HSE06, relaxed": -0.09}, {"member": "4.75 g/cm³, cooled at 10 K/ps", "note": "Over 30 of 31 sites, with a standard error of about 0.06.", "r²SCAN": 0.0, "HSE06": -0.22, "DD-PBE0": -0.82, "HISS": -0.5, "HSE06, relaxed": -0.25}], "agreement": {"margin": 0.08, "all methods": {"on_each_member's_sign": {"agree": 0, "disagree": 3, "too_close_to_tell": 1}, "on_each_pair's_order": {"agree": 5, "disagree": 0, "too_close_to_tell": 1}}, "HSE06 against r²SCAN": {"on_each_member's_sign": {"agree": 1, "disagree": 0, "too_close_to_tell": 3}, "on_each_pair's_order": {"agree": 5, "disagree": 0, "too_close_to_tell": 1}, "mean_difference": -0.21, "mean_absolute_difference_as_percent_of_the_mean_size": 96.6, "mean_absolute_difference_in_changes_between_members_as_percent_of_their_mean_size": 5.3}, "DD-PBE0 against r²SCAN": {"on_each_member's_sign": {"agree": 0, "disagree": 3, "too_close_to_tell": 1}, "on_each_pair's_order": {"agree": 6, "disagree": 0}, "mean_difference": -0.695, "mean_absolute_difference_as_percent_of_the_mean_size": 319.5, "mean_absolute_difference_in_changes_between_members_as_percent_of_their_mean_size": 45.0}, "HISS against r²SCAN": {"on_each_member's_sign": {"agree": 0, "disagree": 2, "too_close_to_tell": 2}, "on_each_pair's_order": {"agree": 5, "disagree": 0, "too_close_to_tell": 1}, "mean_difference": -0.502, "mean_absolute_difference_as_percent_of_the_mean_size": 231.0, "mean_absolute_difference_in_changes_between_members_as_percent_of_their_mean_size": 12.6}, "HSE06, relaxed against r²SCAN": {"on_each_member's_sign": {"agree": 1, "disagree": 1, "too_close_to_tell": 2}, "on_each_pair's_order": {"agree": 6, "disagree": 0}, "mean_difference": -0.242, "mean_absolute_difference_as_percent_of_the_mean_size": 111.5, "mean_absolute_difference_in_changes_between_members_as_percent_of_their_mean_size": 4.6}}}, {"quantity": "the mean over sites of the level (+2/0) from the conduction edge with both charges at the chosen site, before any settling elsewhere, in eV", "methods_and_checks": ["Plane-wave PAW DFT, in periodic amorphous cells of about 72 metal atoms that a learned potential quenched and r²SCAN relaxed. r²SCAN found the structures, and the hybrids are single points there. DD-PBE0 has 1/ε∞ of exact exchange, and HISS is a double range-separated hybrid. \"HSE06, relaxed\" is no single point, but has each structure converged again in HSE06. At each charge DFT relaxed starting structures about the site, and for a full shell that stayed there a learned potential proposed more. The lowest form at the site was taken, which needn't be the lowest in the cell. Where hops were searched, it then settled, step by step, into any lower minimum that it reaches with its electrons kept, either over less than 0.2 eV or, if that minimum is no hop away, by a way no higher than its lowest hop. Values are for the settled form unless they say otherwise. A vacancy lies at that O site of the perfect film which is left over when all O are matched to those by the least movement, so it can move while trapped electrons stay on some of the same metals. An ionised one often settles at another site, and its main level then includes that move. Annealing, which wasn't done, would let an ionised one find lower sites and the glass close up further about it, and so raise its levels. A formation energy has the Fermi level at the conduction edge, counts O from ½O₂ and H from ½H₂ at rest, and has Kumagai and Oba's correction for a charge's images. A level (q/q′) is the Fermi level at which those charges tie. Levels are counted from the same method's conduction edge in the perfect cell, with its atoms at rest, so a negative one is in the gap and a positive one in the band. A site that has no such form, as one that traps nothing, has no value. Two sites of a cell that give the same values, as where they lead to one form, count once. The methods share their sites, so they can agree on a difference that is only the sites' scatter, and the margin is only about one standard error of a difference. From each method's conduction edge, 29 levels lay on average 0.57 eV higher in r²SCAN than in the RPA with G₀W₀'s edge, and 0.40 higher in HSE06 (19 and 14% of G₀W₀'s gap). DD-PBE0's and HISS's differed from the RPA's by 2 and 5% of it (root mean squares), though their gaps are 17% wider. In a larger sample r²SCAN's offset from the RPA was about 60% greater in Ga₂O₃ than in In-rich films, and HSE06's 35% (from seven and eight levels), so both probably understate a fall in levels with Ga. Shallow forms may ionise in a larger cell, and are commonest in films with little Ga. We found no measured thermodynamic level or formation energy of this defect in an amorphous film, so those and their trends with composition are unchecked. In crystalline ZnO, each method makes the vacancy deep, with no stable +1 charge, as is observed. Its filled level's depth there was 32% (1.0 eV) less than its absorption peak's energy in HSE06, which misses our bar of 0.8 eV, and 9 to 11% less in DD-PBE0 and HISS. With no bar set, 53 neutral vacancies' filled levels in amorphous InGaZnO₄ were compared with the mean optical depths of states in two sorts of transistor, which were put down to vacancies only by comparison with DFT. On average HSE06's were 17 and 31% too shallow, DD-PBE0's 36 and 13% too deep, and HISS's within 15%. HSE06's gap of amorphous InGaZnO₄ is 21% under measured ones, and DD-PBE0's and HISS's are 8 to 9% over."], "members": [{"member": "5.84 g/cm³, cooled at 10 K/ps", "note": "Over 61 of 64 sites, with a standard error of about 0.04. At 6 of those 61 sites it rests on a form that is shallow in r²SCAN, with a filled level over the conduction edge or within 0.3 eV of it, and half or more of such forms ionised in a larger cell.", "r²SCAN": 0.19, "HSE06": -0.01, "DD-PBE0": -0.4, "HISS": -0.31, "HSE06, relaxed": -0.04}, {"member": "5.53 g/cm³, cooled at 10 K/ps", "note": "Over 32 of 32 sites, with a standard error of about 0.05. At 2 of those 32 sites it rests on a form that is shallow in r²SCAN, with a filled level over the conduction edge or within 0.3 eV of it, and half or more of such forms ionised in a larger cell.", "r²SCAN": 0.05, "HSE06": -0.17, "DD-PBE0": -0.62, "HISS": -0.49, "HSE06, relaxed": -0.21}, {"member": "5.24 g/cm³, cooled at 10 K/ps", "note": "Over 29 of 32 sites, with a standard error of about 0.06.", "r²SCAN": -0.03, "HSE06": -0.27, "DD-PBE0": -0.77, "HISS": -0.58, "HSE06, relaxed": -0.3}, {"member": "4.75 g/cm³, cooled at 10 K/ps", "note": "Over 26 of 31 sites, with a standard error of about 0.08.", "r²SCAN": -0.27, "HSE06": -0.5, "DD-PBE0": -1.1, "HISS": -0.79, "HSE06, relaxed": -0.53}], "agreement": {"margin": 0.11, "all methods": {"on_each_member's_sign": {"agree": 1, "disagree": 1, "too_close_to_tell": 2}, "on_each_pair's_order": {"agree": 5, "disagree": 0, "too_close_to_tell": 1}}, "HSE06 against r²SCAN": {"on_each_member's_sign": {"agree": 1, "disagree": 0, "too_close_to_tell": 3}, "on_each_pair's_order": {"agree": 5, "disagree": 0, "too_close_to_tell": 1}, "mean_difference": -0.223, "mean_absolute_difference_as_percent_of_the_mean_size": 164.8, "mean_absolute_difference_in_changes_between_members_as_percent_of_their_mean_size": 8.9}, "DD-PBE0 against r²SCAN": {"on_each_member's_sign": {"agree": 1, "disagree": 1, "too_close_to_tell": 2}, "on_each_pair's_order": {"agree": 5, "disagree": 0, "too_close_to_tell": 1}, "mean_difference": -0.708, "mean_absolute_difference_as_percent_of_the_mean_size": 524.1, "mean_absolute_difference_in_changes_between_members_as_percent_of_their_mean_size": 54.1}, "HISS against r²SCAN": {"on_each_member's_sign": {"agree": 1, "disagree": 1, "too_close_to_tell": 2}, "on_each_pair's_order": {"agree": 5, "disagree": 0, "too_close_to_tell": 1}, "mean_difference": -0.527, "mean_absolute_difference_as_percent_of_the_mean_size": 390.7, "mean_absolute_difference_in_changes_between_members_as_percent_of_their_mean_size": 11.6}, "HSE06, relaxed against r²SCAN": {"on_each_member's_sign": {"agree": 1, "disagree": 0, "too_close_to_tell": 3}, "on_each_pair's_order": {"agree": 5, "disagree": 0, "too_close_to_tell": 1}, "mean_difference": -0.255, "mean_absolute_difference_as_percent_of_the_mean_size": 188.9, "mean_absolute_difference_in_changes_between_members_as_percent_of_their_mean_size": 8.2}}}, {"quantity": "the mean over sites of the formation energy at charge +2, in eV", "methods_and_checks": ["Plane-wave PAW DFT, in periodic amorphous cells of about 72 metal atoms that a learned potential quenched and r²SCAN relaxed. r²SCAN found the structures, and the hybrids are single points there. DD-PBE0 has 1/ε∞ of exact exchange, and HISS is a double range-separated hybrid. \"HSE06, relaxed\" is no single point, but has each structure converged again in HSE06. At each charge DFT relaxed starting structures about the site, and for a full shell that stayed there a learned potential proposed more. The lowest form at the site was taken, which needn't be the lowest in the cell. Where hops were searched, it then settled, step by step, into any lower minimum that it reaches with its electrons kept, either over less than 0.2 eV or, if that minimum is no hop away, by a way no higher than its lowest hop. Values are for the settled form unless they say otherwise. A vacancy lies at that O site of the perfect film which is left over when all O are matched to those by the least movement, so it can move while trapped electrons stay on some of the same metals. An ionised one often settles at another site, and its main level then includes that move. Annealing, which wasn't done, would let an ionised one find lower sites and the glass close up further about it, and so raise its levels. A formation energy has the Fermi level at the conduction edge, counts O from ½O₂ and H from ½H₂ at rest, and has Kumagai and Oba's correction for a charge's images. A level (q/q′) is the Fermi level at which those charges tie. Levels are counted from the same method's conduction edge in the perfect cell, with its atoms at rest, so a negative one is in the gap and a positive one in the band. A site that has no such form, as one that traps nothing, has no value. Two sites of a cell that give the same values, as where they lead to one form, count once. The methods share their sites, so they can agree on a difference that is only the sites' scatter, and the margin is only about one standard error of a difference. From each method's conduction edge, 29 levels lay on average 0.57 eV higher in r²SCAN than in the RPA with G₀W₀'s edge, and 0.40 higher in HSE06 (19 and 14% of G₀W₀'s gap). DD-PBE0's and HISS's differed from the RPA's by 2 and 5% of it (root mean squares), though their gaps are 17% wider. In a larger sample r²SCAN's offset from the RPA was about 60% greater in Ga₂O₃ than in In-rich films, and HSE06's 35% (from seven and eight levels), so both probably understate a fall in levels with Ga. Shallow forms may ionise in a larger cell, and are commonest in films with little Ga. We found no measured thermodynamic level or formation energy of this defect in an amorphous film, so those and their trends with composition are unchecked. In crystalline ZnO, each method makes the vacancy deep, with no stable +1 charge, as is observed. Its filled level's depth there was 32% (1.0 eV) less than its absorption peak's energy in HSE06, which misses our bar of 0.8 eV, and 9 to 11% less in DD-PBE0 and HISS. With no bar set, 53 neutral vacancies' filled levels in amorphous InGaZnO₄ were compared with the mean optical depths of states in two sorts of transistor, which were put down to vacancies only by comparison with DFT. On average HSE06's were 17 and 31% too shallow, DD-PBE0's 36 and 13% too deep, and HISS's within 15%. HSE06's gap of amorphous InGaZnO₄ is 21% under measured ones, and DD-PBE0's and HISS's are 8 to 9% over."], "members": [{"member": "5.84 g/cm³, cooled at 10 K/ps", "note": "Over 64 of 64 sites, with a standard error of about 0.08.", "r²SCAN": 2.97, "HSE06": 3.18, "DD-PBE0": 4.03, "HISS": 4.21, "HSE06, relaxed": 3.24}, {"member": "5.53 g/cm³, cooled at 10 K/ps", "note": "Over 32 of 32 sites, with a standard error of about 0.11.", "r²SCAN": 3.27, "HSE06": 3.53, "DD-PBE0": 4.51, "HISS": 4.56, "HSE06, relaxed": 3.59}, {"member": "5.24 g/cm³, cooled at 10 K/ps", "note": "Over 30 of 32 sites, with a standard error of about 0.13.", "r²SCAN": 3.48, "HSE06": 3.76, "DD-PBE0": 4.88, "HISS": 4.78, "HSE06, relaxed": 3.84}, {"member": "4.75 g/cm³, cooled at 10 K/ps", "note": "Over 27 of 31 sites, with a standard error of about 0.14.", "r²SCAN": 3.76, "HSE06": 4.04, "DD-PBE0": 5.4, "HISS": 5.02, "HSE06, relaxed": 4.08}], "agreement": {"margin": 0.2, "all methods": {"on_each_member's_sign": {"agree": 4, "disagree": 0}, "on_each_pair's_order": {"agree": 6, "disagree": 0}}, "HSE06 against r²SCAN": {"on_each_member's_sign": {"agree": 4, "disagree": 0}, "on_each_pair's_order": {"agree": 6, "disagree": 0}, "mean_difference": 0.257, "mean_absolute_difference_as_percent_of_the_mean_size": 7.6, "mean_absolute_difference_in_changes_between_members_as_percent_of_their_mean_size": 8.9}, "DD-PBE0 against r²SCAN": {"on_each_member's_sign": {"agree": 4, "disagree": 0}, "on_each_pair's_order": {"agree": 6, "disagree": 0}, "mean_difference": 1.33, "mean_absolute_difference_as_percent_of_the_mean_size": 39.6, "mean_absolute_difference_in_changes_between_members_as_percent_of_their_mean_size": 73.6}, "HISS against r²SCAN": {"on_each_member's_sign": {"agree": 4, "disagree": 0}, "on_each_pair's_order": {"agree": 6, "disagree": 0}, "mean_difference": 1.27, "mean_absolute_difference_as_percent_of_the_mean_size": 37.8, "mean_absolute_difference_in_changes_between_members_as_percent_of_their_mean_size": 8.1}, "HSE06, relaxed against r²SCAN": {"on_each_member's_sign": {"agree": 4, "disagree": 0}, "on_each_pair's_order": {"agree": 6, "disagree": 0}, "mean_difference": 0.318, "mean_absolute_difference_as_percent_of_the_mean_size": 9.4, "mean_absolute_difference_in_changes_between_members_as_percent_of_their_mean_size": 10.5}}}, {"quantity": "the mean over sites of the formation energy at charge 0, in eV", "methods_and_checks": ["Plane-wave PAW DFT, in periodic amorphous cells of about 72 metal atoms that a learned potential quenched and r²SCAN relaxed. r²SCAN found the structures, and the hybrids are single points there. DD-PBE0 has 1/ε∞ of exact exchange, and HISS is a double range-separated hybrid. \"HSE06, relaxed\" is no single point, but has each structure converged again in HSE06. At each charge DFT relaxed starting structures about the site, and for a full shell that stayed there a learned potential proposed more. The lowest form at the site was taken, which needn't be the lowest in the cell. Where hops were searched, it then settled, step by step, into any lower minimum that it reaches with its electrons kept, either over less than 0.2 eV or, if that minimum is no hop away, by a way no higher than its lowest hop. Values are for the settled form unless they say otherwise. A vacancy lies at that O site of the perfect film which is left over when all O are matched to those by the least movement, so it can move while trapped electrons stay on some of the same metals. An ionised one often settles at another site, and its main level then includes that move. Annealing, which wasn't done, would let an ionised one find lower sites and the glass close up further about it, and so raise its levels. A formation energy has the Fermi level at the conduction edge, counts O from ½O₂ and H from ½H₂ at rest, and has Kumagai and Oba's correction for a charge's images. A level (q/q′) is the Fermi level at which those charges tie. Levels are counted from the same method's conduction edge in the perfect cell, with its atoms at rest, so a negative one is in the gap and a positive one in the band. A site that has no such form, as one that traps nothing, has no value. Two sites of a cell that give the same values, as where they lead to one form, count once. The methods share their sites, so they can agree on a difference that is only the sites' scatter, and the margin is only about one standard error of a difference. From each method's conduction edge, 29 levels lay on average 0.57 eV higher in r²SCAN than in the RPA with G₀W₀'s edge, and 0.40 higher in HSE06 (19 and 14% of G₀W₀'s gap). DD-PBE0's and HISS's differed from the RPA's by 2 and 5% of it (root mean squares), though their gaps are 17% wider. In a larger sample r²SCAN's offset from the RPA was about 60% greater in Ga₂O₃ than in In-rich films, and HSE06's 35% (from seven and eight levels), so both probably understate a fall in levels with Ga. Shallow forms may ionise in a larger cell, and are commonest in films with little Ga. We found no measured thermodynamic level or formation energy of this defect in an amorphous film, so those and their trends with composition are unchecked. In crystalline ZnO, each method makes the vacancy deep, with no stable +1 charge, as is observed. Its filled level's depth there was 32% (1.0 eV) less than its absorption peak's energy in HSE06, which misses our bar of 0.8 eV, and 9 to 11% less in DD-PBE0 and HISS. With no bar set, 53 neutral vacancies' filled levels in amorphous InGaZnO₄ were compared with the mean optical depths of states in two sorts of transistor, which were put down to vacancies only by comparison with DFT. On average HSE06's were 17 and 31% too shallow, DD-PBE0's 36 and 13% too deep, and HISS's within 15%. HSE06's gap of amorphous InGaZnO₄ is 21% under measured ones, and DD-PBE0's and HISS's are 8 to 9% over."], "members": [{"member": "5.84 g/cm³, cooled at 10 K/ps", "note": "Over 64 of 64 sites, with a standard error of about 0.06. At 6 of those 64 sites it rests on a form that is shallow in r²SCAN, with a filled level over the conduction edge or within 0.3 eV of it, and half or more of such forms ionised in a larger cell.", "r²SCAN": 3.7, "HSE06": 3.5, "DD-PBE0": 3.57, "HISS": 3.94, "HSE06, relaxed": 3.5}, {"member": "5.53 g/cm³, cooled at 10 K/ps", "note": "Over 32 of 32 sites, with a standard error of about 0.08. At 2 of those 32 sites it rests on a form that is shallow in r²SCAN, with a filled level over the conduction edge or within 0.3 eV of it, and half or more of such forms ionised in a larger cell.", "r²SCAN": 3.56, "HSE06": 3.36, "DD-PBE0": 3.45, "HISS": 3.77, "HSE06, relaxed": 3.36}, {"member": "5.24 g/cm³, cooled at 10 K/ps", "note": "Over 31 of 32 sites, with a standard error of about 0.08.", "r²SCAN": 3.6, "HSE06": 3.44, "DD-PBE0": 3.56, "HISS": 3.85, "HSE06, relaxed": 3.44}, {"member": "4.75 g/cm³, cooled at 10 K/ps", "note": "Over 30 of 31 sites, with a standard error of about 0.09.", "r²SCAN": 3.46, "HSE06": 3.26, "DD-PBE0": 3.42, "HISS": 3.67, "HSE06, relaxed": 3.26}], "agreement": {"margin": 0.13, "all methods": {"on_each_member's_sign": {"agree": 4, "disagree": 0}, "on_each_pair's_order": {"agree": 2, "disagree": 0, "too_close_to_tell": 4}}, "HSE06 against r²SCAN": {"on_each_member's_sign": {"agree": 4, "disagree": 0}, "on_each_pair's_order": {"agree": 3, "disagree": 0, "too_close_to_tell": 3}, "mean_difference": -0.19, "mean_absolute_difference_as_percent_of_the_mean_size": 5.3, "mean_absolute_difference_in_changes_between_members_as_percent_of_their_mean_size": null}, "DD-PBE0 against r²SCAN": {"on_each_member's_sign": {"agree": 4, "disagree": 0}, "on_each_pair's_order": {"agree": 2, "disagree": 0, "too_close_to_tell": 4}, "mean_difference": -0.08, "mean_absolute_difference_as_percent_of_the_mean_size": 2.2, "mean_absolute_difference_in_changes_between_members_as_percent_of_their_mean_size": null}, "HISS against r²SCAN": {"on_each_member's_sign": {"agree": 4, "disagree": 0}, "on_each_pair's_order": {"agree": 3, "disagree": 0, "too_close_to_tell": 3}, "mean_difference": 0.227, "mean_absolute_difference_as_percent_of_the_mean_size": 6.4, "mean_absolute_difference_in_changes_between_members_as_percent_of_their_mean_size": null}, "HSE06, relaxed against r²SCAN": {"on_each_member's_sign": {"agree": 4, "disagree": 0}, "on_each_pair's_order": {"agree": 3, "disagree": 0, "too_close_to_tell": 3}, "mean_difference": -0.19, "mean_absolute_difference_as_percent_of_the_mean_size": 5.3, "mean_absolute_difference_in_changes_between_members_as_percent_of_their_mean_size": null}}}, {"quantity": "the mean over sites of the trapped electrons' Kohn–Sham level, where it's the highest filled one, at charge 0, from the conduction edge, in eV", "methods_and_checks": ["Plane-wave PAW DFT, in periodic amorphous cells of about 72 metal atoms that a learned potential quenched and r²SCAN relaxed. r²SCAN found the structures, and the hybrids are single points there. DD-PBE0 has 1/ε∞ of exact exchange, and HISS is a double range-separated hybrid. \"HSE06, relaxed\" is no single point, but has each structure converged again in HSE06. At each charge DFT relaxed starting structures about the site, and for a full shell that stayed there a learned potential proposed more. The lowest form at the site was taken, which needn't be the lowest in the cell. Where hops were searched, it then settled, step by step, into any lower minimum that it reaches with its electrons kept, either over less than 0.2 eV or, if that minimum is no hop away, by a way no higher than its lowest hop. Values are for the settled form unless they say otherwise. A vacancy lies at that O site of the perfect film which is left over when all O are matched to those by the least movement, so it can move while trapped electrons stay on some of the same metals. An ionised one often settles at another site, and its main level then includes that move. Annealing, which wasn't done, would let an ionised one find lower sites and the glass close up further about it, and so raise its levels. A formation energy has the Fermi level at the conduction edge, counts O from ½O₂ and H from ½H₂ at rest, and has Kumagai and Oba's correction for a charge's images. A level (q/q′) is the Fermi level at which those charges tie. Levels are counted from the same method's conduction edge in the perfect cell, with its atoms at rest, so a negative one is in the gap and a positive one in the band. A site that has no such form, as one that traps nothing, has no value. Two sites of a cell that give the same values, as where they lead to one form, count once. The methods share their sites, so they can agree on a difference that is only the sites' scatter, and the margin is only about one standard error of a difference. From each method's conduction edge, 29 levels lay on average 0.57 eV higher in r²SCAN than in the RPA with G₀W₀'s edge, and 0.40 higher in HSE06 (19 and 14% of G₀W₀'s gap). DD-PBE0's and HISS's differed from the RPA's by 2 and 5% of it (root mean squares), though their gaps are 17% wider. In a larger sample r²SCAN's offset from the RPA was about 60% greater in Ga₂O₃ than in In-rich films, and HSE06's 35% (from seven and eight levels), so both probably understate a fall in levels with Ga. Shallow forms may ionise in a larger cell, and are commonest in films with little Ga. We found no measured thermodynamic level or formation energy of this defect in an amorphous film, so those and their trends with composition are unchecked. In crystalline ZnO, each method makes the vacancy deep, with no stable +1 charge, as is observed. Its filled level's depth there was 32% (1.0 eV) less than its absorption peak's energy in HSE06, which misses our bar of 0.8 eV, and 9 to 11% less in DD-PBE0 and HISS. With no bar set, 53 neutral vacancies' filled levels in amorphous InGaZnO₄ were compared with the mean optical depths of states in two sorts of transistor, which were put down to vacancies only by comparison with DFT. On average HSE06's were 17 and 31% too shallow, DD-PBE0's 36 and 13% too deep, and HISS's within 15%. HSE06's gap of amorphous InGaZnO₄ is 21% under measured ones, and DD-PBE0's and HISS's are 8 to 9% over."], "members": [{"member": "5.84 g/cm³, cooled at 10 K/ps", "note": "Over 62 of 64 sites, with a standard error of about 0.05. It leaves out any site whose level is buried in the valence band in one of these methods, and so may be too shallow. At 6 of those 62 sites it rests on a form that is shallow in r²SCAN, with a filled level over the conduction edge or within 0.3 eV of it, and half or more of such forms ionised in a larger cell.", "r²SCAN": -0.68, "HSE06": -1.27, "DD-PBE0": -2.11, "HISS": -1.77, "HSE06, relaxed": -1.36}, {"member": "5.53 g/cm³, cooled at 10 K/ps", "note": "Over 29 of 32 sites, with a standard error of about 0.07. It leaves out any site whose level is buried in the valence band in one of these methods, and so may be too shallow. At 2 of those 29 sites it rests on a form that is shallow in r²SCAN, with a filled level over the conduction edge or within 0.3 eV of it, and half or more of such forms ionised in a larger cell.", "r²SCAN": -0.76, "HSE06": -1.37, "DD-PBE0": -2.33, "HISS": -1.88, "HSE06, relaxed": -1.45}, {"member": "5.24 g/cm³, cooled at 10 K/ps", "note": "Over 27 of 32 sites, with a standard error of about 0.05. It leaves out any site whose level is buried in the valence band in one of these methods, and so may be too shallow.", "r²SCAN": -1.04, "HSE06": -1.71, "DD-PBE0": -2.8, "HISS": -2.25, "HSE06, relaxed": -1.76}, {"member": "4.75 g/cm³, cooled at 10 K/ps", "note": "Over 25 of 31 sites, with a standard error of about 0.08. It leaves out any site whose level is buried in the valence band in one of these methods, and so may be too shallow.", "r²SCAN": -1.03, "HSE06": -1.66, "DD-PBE0": -2.96, "HISS": -2.17, "HSE06, relaxed": -1.71}], "agreement": {"margin": 0.12, "all methods": {"on_each_member's_sign": {"agree": 4, "disagree": 0}, "on_each_pair's_order": {"agree": 4, "disagree": 0, "too_close_to_tell": 2}}, "HSE06 against r²SCAN": {"on_each_member's_sign": {"agree": 4, "disagree": 0}, "on_each_pair's_order": {"agree": 4, "disagree": 0, "too_close_to_tell": 2}, "mean_difference": -0.625, "mean_absolute_difference_as_percent_of_the_mean_size": 71.2, "mean_absolute_difference_in_changes_between_members_as_percent_of_their_mean_size": 19.3}, "DD-PBE0 against r²SCAN": {"on_each_member's_sign": {"agree": 4, "disagree": 0}, "on_each_pair's_order": {"agree": 4, "disagree": 0, "too_close_to_tell": 2}, "mean_difference": -1.67, "mean_absolute_difference_as_percent_of_the_mean_size": 190.6, "mean_absolute_difference_in_changes_between_members_as_percent_of_their_mean_size": 125.2}, "HISS against r²SCAN": {"on_each_member's_sign": {"agree": 4, "disagree": 0}, "on_each_pair's_order": {"agree": 4, "disagree": 0, "too_close_to_tell": 2}, "mean_difference": -1.14, "mean_absolute_difference_as_percent_of_the_mean_size": 129.9, "mean_absolute_difference_in_changes_between_members_as_percent_of_their_mean_size": 28.1}, "HSE06, relaxed against r²SCAN": {"on_each_member's_sign": {"agree": 4, "disagree": 0}, "on_each_pair's_order": {"agree": 4, "disagree": 0, "too_close_to_tell": 2}, "mean_difference": -0.693, "mean_absolute_difference_as_percent_of_the_mean_size": 78.9, "mean_absolute_difference_in_changes_between_members_as_percent_of_their_mean_size": 9.6}}}, {"quantity": "the mean over sites of the barrier of the lowest hop found at charge +2 (the vacancy moves), in eV", "methods_and_checks": ["Plane-wave PAW DFT, in periodic amorphous cells of about 72 metal atoms that a learned potential quenched and r²SCAN relaxed. r²SCAN found the structures, and the hybrids are single points there. DD-PBE0 has 1/ε∞ of exact exchange, and HISS is a double range-separated hybrid. \"HSE06, relaxed\" is no single point, but has each structure converged again in HSE06. At each charge DFT relaxed starting structures about the site, and for a full shell that stayed there a learned potential proposed more. The lowest form at the site was taken, which needn't be the lowest in the cell. Where hops were searched, it then settled, step by step, into any lower minimum that it reaches with its electrons kept, either over less than 0.2 eV or, if that minimum is no hop away, by a way no higher than its lowest hop. Values are for the settled form unless they say otherwise. A vacancy lies at that O site of the perfect film which is left over when all O are matched to those by the least movement, so it can move while trapped electrons stay on some of the same metals. An ionised one often settles at another site, and its main level then includes that move. Annealing, which wasn't done, would let an ionised one find lower sites and the glass close up further about it, and so raise its levels. A hop moves an O or H by over 1.5 Å to another site, or changes what an H is bonded to. It keeps any trapped electrons at every minimum and saddle on its way, and in r²SCAN has a barrier back of at least 0.15 eV. Its barrier is r²SCAN's highest saddle over the start, with no zero-point energy or correction for images. Where it has several, those within 0.1 eV of that one were tested too, and some lower ones, as where its prefactor is large. Its rate adds the waiting time over any of them that lengthens the wait by a quarter or more in some method. An untested one may still be the slowest. A rate is along that one way, and counts no time in any minimum but the start. A hop's end may fall further. A single hop may be undone, so these aren't the activation energies of diffusion. A hop is a site's lowest of its sort in r²SCAN, even where the defect would sooner ionise. A site has no value where none of that sort was converged, and may have none where its search suggests a lower one, so those that have one needn't be typical. Nor has it one in a method in which the hop is shallow, with a filled level at its start or a counted saddle over the conduction edge or within 0.3 eV of it. Two sites of a cell that give the same values, as where they lead to one form, count once. The methods share their sites, so they can agree on a difference that is only the sites' scatter, and the margin is only about one standard error of a difference. Against the RPA at the same structures, 36 barriers of defects with H were on average 12% lower in r²SCAN, and 7 to 8% in HSE06 and DD-PBE0, while HISS's scattered by 12%. For 24 of bare vacancies, the root mean square difference was 5% in HSE06 and DD-PBE0, 10% in r²SCAN and 14% in HISS. Converged again in cells eight times as large, in r²SCAN at the lower cutoff, 61 barriers moved by 0.10 eV (root mean square; 12% of their mean), and most where the defect rearranges the film widely. Nine more had saddles whose filled level lay over r²SCAN's conduction edge or within 0.3 eV of it, and at least four of those ionised. Even with their electrons kept at the defect, the nine fell by 25% on average (17% in HSE06 at those structures), and two by over 75%. We found no measured barrier or rate that is known to be this defect's, so these values are unchecked. Models of films' anneals and transistors' drift that were built on like calculations have missed their tests against measurements."], "members": [{"member": "5.84 g/cm³, cooled at 10 K/ps", "note": "Over 58 of 64 sites, with a standard error of about 0.04.", "r²SCAN": 0.58, "HSE06": 0.61, "DD-PBE0": 0.63, "HISS": 0.67, "HSE06, relaxed": 0.61}, {"member": "5.53 g/cm³, cooled at 10 K/ps", "note": "Over 31 of 32 sites, with a standard error of about 0.06.", "r²SCAN": 0.64, "HSE06": 0.68, "DD-PBE0": 0.7, "HISS": 0.74, "HSE06, relaxed": 0.68}, {"member": "5.24 g/cm³, cooled at 10 K/ps", "note": "Over 29 of 32 sites, with a standard error of about 0.06.", "r²SCAN": 0.7, "HSE06": 0.74, "DD-PBE0": 0.77, "HISS": 0.81, "HSE06, relaxed": 0.74}, {"member": "4.75 g/cm³, cooled at 10 K/ps", "note": "Over 24 of 31 sites, with a standard error of about 0.07.", "r²SCAN": 0.69, "HSE06": 0.71, "DD-PBE0": 0.73, "HISS": 0.75, "HSE06, relaxed": 0.72}], "agreement": {"margin": 0.1, "all methods": {"on_each_member's_sign": {"agree": 4, "disagree": 0}, "on_each_pair's_order": {"agree": 1, "disagree": 0, "too_close_to_tell": 5}}, "HSE06 against r²SCAN": {"on_each_member's_sign": {"agree": 4, "disagree": 0}, "on_each_pair's_order": {"agree": 1, "disagree": 0, "too_close_to_tell": 5}, "mean_difference": 0.0325, "mean_absolute_difference_as_percent_of_the_mean_size": 5.0, "mean_absolute_difference_in_changes_between_members_as_percent_of_their_mean_size": null}, "DD-PBE0 against r²SCAN": {"on_each_member's_sign": {"agree": 4, "disagree": 0}, "on_each_pair's_order": {"agree": 1, "disagree": 0, "too_close_to_tell": 5}, "mean_difference": 0.055, "mean_absolute_difference_as_percent_of_the_mean_size": 8.4, "mean_absolute_difference_in_changes_between_members_as_percent_of_their_mean_size": null}, "HISS against r²SCAN": {"on_each_member's_sign": {"agree": 4, "disagree": 0}, "on_each_pair's_order": {"agree": 1, "disagree": 0, "too_close_to_tell": 5}, "mean_difference": 0.09, "mean_absolute_difference_as_percent_of_the_mean_size": 13.8, "mean_absolute_difference_in_changes_between_members_as_percent_of_their_mean_size": null}, "HSE06, relaxed against r²SCAN": {"on_each_member's_sign": {"agree": 4, "disagree": 0}, "on_each_pair's_order": {"agree": 2, "disagree": 0, "too_close_to_tell": 4}, "mean_difference": 0.035, "mean_absolute_difference_as_percent_of_the_mean_size": 5.4, "mean_absolute_difference_in_changes_between_members_as_percent_of_their_mean_size": null}}}, {"quantity": "the mean over sites of log10 of the rate per second of the lowest hop found at charge +2 (the vacancy moves), at 400 °C", "methods_and_checks": ["Plane-wave PAW DFT, in periodic amorphous cells of about 72 metal atoms that a learned potential quenched and r²SCAN relaxed. r²SCAN found the structures, and the hybrids are single points there. DD-PBE0 has 1/ε∞ of exact exchange, and HISS is a double range-separated hybrid. \"HSE06, relaxed\" is no single point, but has each structure converged again in HSE06. At each charge DFT relaxed starting structures about the site, and for a full shell that stayed there a learned potential proposed more. The lowest form at the site was taken, which needn't be the lowest in the cell. Where hops were searched, it then settled, step by step, into any lower minimum that it reaches with its electrons kept, either over less than 0.2 eV or, if that minimum is no hop away, by a way no higher than its lowest hop. Values are for the settled form unless they say otherwise. A vacancy lies at that O site of the perfect film which is left over when all O are matched to those by the least movement, so it can move while trapped electrons stay on some of the same metals. An ionised one often settles at another site, and its main level then includes that move. Annealing, which wasn't done, would let an ionised one find lower sites and the glass close up further about it, and so raise its levels. A hop moves an O or H by over 1.5 Å to another site, or changes what an H is bonded to. It keeps any trapped electrons at every minimum and saddle on its way, and in r²SCAN has a barrier back of at least 0.15 eV. Its barrier is r²SCAN's highest saddle over the start, with no zero-point energy or correction for images. Where it has several, those within 0.1 eV of that one were tested too, and some lower ones, as where its prefactor is large. Its rate adds the waiting time over any of them that lengthens the wait by a quarter or more in some method. An untested one may still be the slowest. A rate is along that one way, and counts no time in any minimum but the start. A hop's end may fall further. A single hop may be undone, so these aren't the activation energies of diffusion. A hop is a site's lowest of its sort in r²SCAN, even where the defect would sooner ionise. A site has no value where none of that sort was converged, and may have none where its search suggests a lower one, so those that have one needn't be typical. Nor has it one in a method in which the hop is shallow, with a filled level at its start or a counted saddle over the conduction edge or within 0.3 eV of it. Rates are from harmonic transition-state theory with quantum modes and no thermal expansion, times Skodje and Truhlar's tunnelling factor for a parabolic barrier. A prefactor is one saddle's rate divided by exp(−barrier/kT), so it includes the zero-point energy, which the barrier leaves out. Every method's rate has r²SCAN's prefactor, in which any other mode within 15 cm⁻¹ of zero counts as 15. Two sites of a cell that give the same values, as where they lead to one form, count once. The methods share their sites, so they can agree on a difference that is only the sites' scatter, and the margin is only about one standard error of a difference. Against the RPA at the same structures, 36 barriers of defects with H were on average 12% lower in r²SCAN, and 7 to 8% in HSE06 and DD-PBE0, while HISS's scattered by 12%. For 24 of bare vacancies, the root mean square difference was 5% in HSE06 and DD-PBE0, 10% in r²SCAN and 14% in HISS. Converged again in cells eight times as large, in r²SCAN at the lower cutoff, 61 barriers moved by 0.10 eV (root mean square; 12% of their mean), and most where the defect rearranges the film widely. Nine more had saddles whose filled level lay over r²SCAN's conduction edge or within 0.3 eV of it, and at least four of those ionised. Even with their electrons kept at the defect, the nine fell by 25% on average (17% in HSE06 at those structures), and two by over 75%. We found no measured barrier or rate that is known to be this defect's, so these values are unchecked. Models of films' anneals and transistors' drift that were built on like calculations have missed their tests against measurements."], "members": [{"member": "5.84 g/cm³, cooled at 10 K/ps", "note": "Over 58 of 64 sites, with a standard error of about 0.24. At 1 of the 64 sites the hop is too fast for the theory in some method, and the mean takes its formula's rate all the same, up to kT/h.", "r²SCAN": 8.7, "HSE06": 8.5, "DD-PBE0": 8.4, "HISS": 8.0, "HSE06, relaxed": 8.5}, {"member": "5.53 g/cm³, cooled at 10 K/ps", "note": "Over 31 of 32 sites, with a standard error of about 0.47. At 1 of the 32 sites the hop is too fast for the theory in some method, and the mean takes its formula's rate all the same, up to kT/h.", "r²SCAN": 8.0, "HSE06": 7.8, "DD-PBE0": 7.7, "HISS": 7.3, "HSE06, relaxed": 7.8}, {"member": "5.24 g/cm³, cooled at 10 K/ps", "note": "Over 29 of 32 sites, with a standard error of about 0.46.", "r²SCAN": 7.7, "HSE06": 7.5, "DD-PBE0": 7.3, "HISS": 7.0, "HSE06, relaxed": 7.5}, {"member": "4.75 g/cm³, cooled at 10 K/ps", "note": "Over 24 of 31 sites, with a standard error of about 0.51.", "r²SCAN": 7.6, "HSE06": 7.4, "DD-PBE0": 7.2, "HISS": 7.1, "HSE06, relaxed": 7.4}], "agreement": {"margin": 0.72, "all methods": {"on_each_member's_sign": {"agree": 4, "disagree": 0}, "on_each_pair's_order": {"agree": 2, "disagree": 0, "too_close_to_tell": 4}}, "HSE06 against r²SCAN": {"on_each_member's_sign": {"agree": 4, "disagree": 0}, "on_each_pair's_order": {"agree": 2, "disagree": 0, "too_close_to_tell": 4}, "mean_difference": -0.2, "mean_absolute_difference_as_percent_of_the_mean_size": 2.5, "mean_absolute_difference_in_changes_between_members_as_percent_of_their_mean_size": null}, "DD-PBE0 against r²SCAN": {"on_each_member's_sign": {"agree": 4, "disagree": 0}, "on_each_pair's_order": {"agree": 2, "disagree": 0, "too_close_to_tell": 4}, "mean_difference": -0.35, "mean_absolute_difference_as_percent_of_the_mean_size": 4.4, "mean_absolute_difference_in_changes_between_members_as_percent_of_their_mean_size": null}, "HISS against r²SCAN": {"on_each_member's_sign": {"agree": 4, "disagree": 0}, "on_each_pair's_order": {"agree": 2, "disagree": 0, "too_close_to_tell": 4}, "mean_difference": -0.65, "mean_absolute_difference_as_percent_of_the_mean_size": 8.1, "mean_absolute_difference_in_changes_between_members_as_percent_of_their_mean_size": null}, "HSE06, relaxed against r²SCAN": {"on_each_member's_sign": {"agree": 4, "disagree": 0}, "on_each_pair's_order": {"agree": 2, "disagree": 0, "too_close_to_tell": 4}, "mean_difference": -0.2, "mean_absolute_difference_as_percent_of_the_mean_size": 2.5, "mean_absolute_difference_in_changes_between_members_as_percent_of_their_mean_size": null}}}, {"quantity": "the mean over sites of the barrier of the lowest hop found at charge 0 (the vacancy moves), in eV", "methods_and_checks": ["Plane-wave PAW DFT, in periodic amorphous cells of about 72 metal atoms that a learned potential quenched and r²SCAN relaxed. r²SCAN found the structures, and the hybrids are single points there. DD-PBE0 has 1/ε∞ of exact exchange, and HISS is a double range-separated hybrid. \"HSE06, relaxed\" is no single point, but has each structure converged again in HSE06. At each charge DFT relaxed starting structures about the site, and for a full shell that stayed there a learned potential proposed more. The lowest form at the site was taken, which needn't be the lowest in the cell. Where hops were searched, it then settled, step by step, into any lower minimum that it reaches with its electrons kept, either over less than 0.2 eV or, if that minimum is no hop away, by a way no higher than its lowest hop. Values are for the settled form unless they say otherwise. A vacancy lies at that O site of the perfect film which is left over when all O are matched to those by the least movement, so it can move while trapped electrons stay on some of the same metals. An ionised one often settles at another site, and its main level then includes that move. Annealing, which wasn't done, would let an ionised one find lower sites and the glass close up further about it, and so raise its levels. A hop moves an O or H by over 1.5 Å to another site, or changes what an H is bonded to. It keeps any trapped electrons at every minimum and saddle on its way, and in r²SCAN has a barrier back of at least 0.15 eV. Its barrier is r²SCAN's highest saddle over the start, with no zero-point energy or correction for images. Where it has several, those within 0.1 eV of that one were tested too, and some lower ones, as where its prefactor is large. Its rate adds the waiting time over any of them that lengthens the wait by a quarter or more in some method. An untested one may still be the slowest. A rate is along that one way, and counts no time in any minimum but the start. A hop's end may fall further. A single hop may be undone, so these aren't the activation energies of diffusion. A hop is a site's lowest of its sort in r²SCAN, even where the defect would sooner ionise. A site has no value where none of that sort was converged, and may have none where its search suggests a lower one, so those that have one needn't be typical. Nor has it one in a method in which the hop is shallow, with a filled level at its start or a counted saddle over the conduction edge or within 0.3 eV of it. Two sites of a cell that give the same values, as where they lead to one form, count once. The methods share their sites, so they can agree on a difference that is only the sites' scatter, and the margin is only about one standard error of a difference. Against the RPA at the same structures, 36 barriers of defects with H were on average 12% lower in r²SCAN, and 7 to 8% in HSE06 and DD-PBE0, while HISS's scattered by 12%. For 24 of bare vacancies, the root mean square difference was 5% in HSE06 and DD-PBE0, 10% in r²SCAN and 14% in HISS. Converged again in cells eight times as large, in r²SCAN at the lower cutoff, 61 barriers moved by 0.10 eV (root mean square; 12% of their mean), and most where the defect rearranges the film widely. Nine more had saddles whose filled level lay over r²SCAN's conduction edge or within 0.3 eV of it, and at least four of those ionised. Even with their electrons kept at the defect, the nine fell by 25% on average (17% in HSE06 at those structures), and two by over 75%. We found no measured barrier or rate that is known to be this defect's, so these values are unchecked. Models of films' anneals and transistors' drift that were built on like calculations have missed their tests against measurements."], "members": [{"member": "5.84 g/cm³, cooled at 10 K/ps", "note": "Over 44 of 64 sites, with a standard error of about 0.10. In r²SCAN the defect would probably ionise first at 38 of them, and the hop is shallow at 34 of them, where a larger cell would probably lower its barrier.", "DD-PBE0": 1.75}, {"member": "5.53 g/cm³, cooled at 10 K/ps", "note": "Over 22 of 32 sites, with a standard error of about 0.17. In r²SCAN the defect would probably ionise first at 18 of them, and the hop is shallow at 19 of them, where a larger cell would probably lower its barrier.", "DD-PBE0": 1.95}, {"member": "5.24 g/cm³, cooled at 10 K/ps", "note": "Over 24 of 32 sites, with a standard error of about 0.14. In r²SCAN the defect would probably ionise first at 18 of them, and the hop is shallow at 16 of them, where a larger cell would probably lower its barrier.", "DD-PBE0": 1.62, "HISS": 1.79}, {"member": "4.75 g/cm³, cooled at 10 K/ps", "note": "Over 21 of 31 sites, with a standard error of about 0.15. In r²SCAN the defect would probably ionise first at 16 of them, and the hop is shallow at 12 of them, where a larger cell would probably lower its barrier.", "DD-PBE0": 1.64, "HISS": 1.73}], "agreement": {"margin": 0.24, "HISS against DD-PBE0": {"on_each_member's_sign": {"agree": 2, "disagree": 0}, "on_each_pair's_order": {"agree": 0, "disagree": 0, "too_close_to_tell": 1}, "mean_difference": 0.13, "mean_absolute_difference_as_percent_of_the_mean_size": 8.0, "mean_absolute_difference_in_changes_between_members_as_percent_of_their_mean_size": null}}}, {"quantity": "the mean over sites of log10 of the rate per second of the lowest hop found at charge 0 (the vacancy moves), at 400 °C", "methods_and_checks": ["Plane-wave PAW DFT, in periodic amorphous cells of about 72 metal atoms that a learned potential quenched and r²SCAN relaxed. r²SCAN found the structures, and the hybrids are single points there. DD-PBE0 has 1/ε∞ of exact exchange, and HISS is a double range-separated hybrid. \"HSE06, relaxed\" is no single point, but has each structure converged again in HSE06. At each charge DFT relaxed starting structures about the site, and for a full shell that stayed there a learned potential proposed more. The lowest form at the site was taken, which needn't be the lowest in the cell. Where hops were searched, it then settled, step by step, into any lower minimum that it reaches with its electrons kept, either over less than 0.2 eV or, if that minimum is no hop away, by a way no higher than its lowest hop. Values are for the settled form unless they say otherwise. A vacancy lies at that O site of the perfect film which is left over when all O are matched to those by the least movement, so it can move while trapped electrons stay on some of the same metals. An ionised one often settles at another site, and its main level then includes that move. Annealing, which wasn't done, would let an ionised one find lower sites and the glass close up further about it, and so raise its levels. A hop moves an O or H by over 1.5 Å to another site, or changes what an H is bonded to. It keeps any trapped electrons at every minimum and saddle on its way, and in r²SCAN has a barrier back of at least 0.15 eV. Its barrier is r²SCAN's highest saddle over the start, with no zero-point energy or correction for images. Where it has several, those within 0.1 eV of that one were tested too, and some lower ones, as where its prefactor is large. Its rate adds the waiting time over any of them that lengthens the wait by a quarter or more in some method. An untested one may still be the slowest. A rate is along that one way, and counts no time in any minimum but the start. A hop's end may fall further. A single hop may be undone, so these aren't the activation energies of diffusion. A hop is a site's lowest of its sort in r²SCAN, even where the defect would sooner ionise. A site has no value where none of that sort was converged, and may have none where its search suggests a lower one, so those that have one needn't be typical. Nor has it one in a method in which the hop is shallow, with a filled level at its start or a counted saddle over the conduction edge or within 0.3 eV of it. Rates are from harmonic transition-state theory with quantum modes and no thermal expansion, times Skodje and Truhlar's tunnelling factor for a parabolic barrier. A prefactor is one saddle's rate divided by exp(−barrier/kT), so it includes the zero-point energy, which the barrier leaves out. Every method's rate has r²SCAN's prefactor, in which any other mode within 15 cm⁻¹ of zero counts as 15. Two sites of a cell that give the same values, as where they lead to one form, count once. The methods share their sites, so they can agree on a difference that is only the sites' scatter, and the margin is only about one standard error of a difference. Against the RPA at the same structures, 36 barriers of defects with H were on average 12% lower in r²SCAN, and 7 to 8% in HSE06 and DD-PBE0, while HISS's scattered by 12%. For 24 of bare vacancies, the root mean square difference was 5% in HSE06 and DD-PBE0, 10% in r²SCAN and 14% in HISS. Converged again in cells eight times as large, in r²SCAN at the lower cutoff, 61 barriers moved by 0.10 eV (root mean square; 12% of their mean), and most where the defect rearranges the film widely. Nine more had saddles whose filled level lay over r²SCAN's conduction edge or within 0.3 eV of it, and at least four of those ionised. Even with their electrons kept at the defect, the nine fell by 25% on average (17% in HSE06 at those structures), and two by over 75%. We found no measured barrier or rate that is known to be this defect's, so these values are unchecked. Models of films' anneals and transistors' drift that were built on like calculations have missed their tests against measurements."], "members": [{"member": "5.84 g/cm³, cooled at 10 K/ps", "note": "Over 44 of 64 sites, with a standard error of about 0.66. In r²SCAN the defect would probably ionise first at 38 of them, and the hop is shallow at 34 of them, where a larger cell would probably lower its barrier.", "DD-PBE0": 0.7}, {"member": "5.53 g/cm³, cooled at 10 K/ps", "note": "Over 22 of 32 sites, with a standard error of about 1.11. In r²SCAN the defect would probably ionise first at 18 of them, and the hop is shallow at 19 of them, where a larger cell would probably lower its barrier.", "DD-PBE0": -0.5}, {"member": "5.24 g/cm³, cooled at 10 K/ps", "note": "Over 24 of 32 sites, with a standard error of about 0.96. In r²SCAN the defect would probably ionise first at 18 of them, and the hop is shallow at 16 of them, where a larger cell would probably lower its barrier.", "DD-PBE0": 1.7, "HISS": 0.4}, {"member": "4.75 g/cm³, cooled at 10 K/ps", "note": "Over 21 of 31 sites, with a standard error of about 0.89. In r²SCAN the defect would probably ionise first at 16 of them, and the hop is shallow at 12 of them, where a larger cell would probably lower its barrier.", "DD-PBE0": 1.1, "HISS": 0.4}], "agreement": {"margin": 1.57, "HISS against DD-PBE0": {"on_each_member's_sign": {"agree": 0, "disagree": 0, "too_close_to_tell": 2}, "on_each_pair's_order": {"agree": 0, "disagree": 0, "too_close_to_tell": 1}, "mean_difference": -1.0, "mean_absolute_difference_as_percent_of_the_mean_size": null, "mean_absolute_difference_in_changes_between_members_as_percent_of_their_mean_size": null}}}]}